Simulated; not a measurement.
{"formula": "CuGa2O4", "space_group": "Imma", "property": "dielectric response", "method": {"name": "r²SCAN finite displacements for the vibrations and the Born charges, by forces and Berry phases, and HSE06 perturbation theory for the electronic permittivity, at 0 K, in its magnetic order and averaged over that order's domains", "program": "dft", "known_error": "In our tests of this method on magnetic insulators in which HSE06 gave a value, most of them with a U, the electronic permittivity was typically 5% from the measured one (12 crystals, whose mean errors reached 10%), and the static one typically 7% (15, many measured at room temperature, whose mean errors reached 21%)."}, "notes": ["Perturbation theory here doesn't take r²SCAN with spin, so the electronic permittivity is HSE06's, on the same structure.", "The indices and the reflectance, at normal incidence, hold well below the gap and above the vibrations, and the polarisability is by Clausius and Mossotti's relation. A single permittivity is a mean over directions, and the single index and the reflectance follow from the mean electronic permittivity. The principal indices are listed lowest first, and the birefringence is their spread.", "Tensors have x along a and y in the plane of a and b, and a Born tensor is that of the atom at its site's listed position, with a row for each direction of the field. An element's sites are numbered in the structure's order.", "The listed frequencies are harmonic, at Γ and transverse, with each degenerate set given once. Stability away from Γ wasn't calculated.", "The remaining notes are on the crystal's structure and ground state.", "r²SCAN can choose the wrong magnetic order, or give one to a crystal that really has none."], "caution": "Some of these results are doubtful; see the notes after them.", "values": {"static_permittivity": 10.4, "electronic_permittivity": 3.98, "ionic_permittivity": 6.38, "refractive_index": 1.99, "principal_refractive_indices": [1.946, 2.013, 2.023], "birefringence": 0.077, "reflectance_below_the_gap": 0.11, "electronic_polarisability_Å3_per_formula_unit": 8.5, "static_permittivity_tensor": [[9.7, 0, 0], [0, 9.79, 0], [0, 0, 11.6]], "electronic_permittivity_tensor": [[4.05, 0, 0], [0, 4.09, 0], [0, 0, 3.79]], "born_charges_e": [{"site": "Cu", "mean": 1.92, "tensor": [[2.24, 0, 0.15], [0, 1.9, 0], [0.05, 0, 1.62]]}, {"site": "Ga1", "mean": 3.25, "tensor": [[2.96, 0, 0], [0, 3.38, 0.3], [0, -0.22, 3.41]]}, {"site": "Ga2", "mean": 3.13, "tensor": [[3.15, 0, 0], [0, 3.33, 0], [0, 0, 2.92]]}, {"site": "O1", "mean": -1.98, "tensor": [[-1.72, 0, 0], [0, -2.24, 0.3], [0, 0.31, -2.0]]}, {"site": "O2", "mean": -2.16, "tensor": [[-2.46, 0, 0.41], [0, -2.07, 0], [0.43, 0, -1.97]]}], "infrared_active_frequencies_cm-1": [114, 140, 168, 170, 181, 201, 289, 294, 317, 337, 362, 380, 404, 447, 466, 511, 570, 578, 596, 709], "permittivity_that_each_adds": [0.07, 0.01, 0.05, 0.24, 0.01, 0.01, 1.77, 0.21, 0.0, 0.24, 0.26, 0.3, 1.43, 0.14, 0.72, 0.08, 0.38, 0.28, 0.18, 0.01], "other_optical_frequencies_cm-1": [162, 189, 197, 213, 222, 288, 317, 324, 330, 350, 448, 458, 482, 495, 549, 577, 591, 621, 725], "highest_polar_longitudinal_frequency_cm-1": 722}, "structure": {"cell": {"a": 5.672, "b": 5.782, "c": 8.718}, "sites": [["Cu", "4c", 0.25, 0.25, 0.25], ["Ga", "4a", 0, 0, 0], ["Ga", "4e", 0, 0.25, 0.6403], ["O", "8h", 0, 0.0148, 0.2329], ["O", "8i", 0.2354, 0.25, 0.9866]], "relaxed_in": "r²SCAN", "starting_structure": "a calculated one from the Materials Project"}, "ground_state": {"method": "r²SCAN", "program": "dft", "energy_above_hull_meV_per_atom": 35, "magnetic_order": "antiferromagnetic"}, "notes_on_the_results": {"notes": ["Of the 6.38 that the ions add to the mean permittivity, 1.77 comes from the vibration at 289 cm⁻¹ (kinetic energy 50% O and 42% Ga), 1.43 from that at 404 cm⁻¹ (77% O and 20% Ga) and 0.72 from that at 466 cm⁻¹ (77% O and 21% Cu). The lowest vibration that adds 0.1 or more is at 170 cm⁻¹ (57% Cu, 29% Ga and 14% O), and adds 0.24. The polar vibrations' mean frequency, weighted by what each adds and taken over inverse squares, is 337 cm⁻¹. That leaves out those under 168 cm⁻¹, which together add only 0.07.", "The lowest optical vibration's kinetic energy is 77% Cu and 18% Ga, and the highest one's 100% O.", "Where the gap without exact exchange is narrow or closed, as it is here, HSE06's electronic permittivity can be far off.", "The structure's symmetry forbids piezoelectricity.", "For comparison, the crystal was relaxed again and calculated wholly in PBEsol, with a U of 7 eV on Cu. Its volume there is 0.2% larger. Its gap on the k-mesh is then 1.85 eV. That gives a mean electronic permittivity of 4.89 and a static one of 11.4, with the lowest vibration at 109 cm⁻¹. That relaxation, and any run in PBEsol with phonons or Berry phases, count in this record's times, but not in its values.", "The remaining notes are on the crystal's structure and ground state.", "Learned potentials relaxed some other structures of this formula and put them higher, and DFT didn't calculate them, so one may still be lower.", "Without a U, the gap in r²SCAN of a compound with moments on an open d shell can be several times too narrow."]}, "run_times": {"this_property": ["r²SCAN finite-difference Γ-point phonons with their ground state (28 atoms, 96 k-points, spin-polarised): 22 min on 16 vCPUs (AMD EPYC).", "r²SCAN single point with Berry-phase polarisation, 43 runs (28 atoms, 245 k-points, spin-polarised): 5.8 to 14 min each on 16 vCPUs (AMD EPYC), summing to 6.8 h.", "HSE06 single point (28 atoms, 30 k-points, spin-polarised): 1.7 min on 16 vCPUs (AMD EPYC).", "HSE06 DFPT permittivity and Born charges with their ground state (28 atoms, 30 k-points, spin-polarised): 31 min on 32 vCPUs (AMD EPYC).", "PBEsol+U single point, 2 runs (28 atoms, 32 k-points, spin-polarised): 22 to 27 s each on 4 vCPUs (AMD EPYC).", "PBEsol+U single point (28 atoms, 150 k-points, spin-polarised): 41 s on 16 vCPUs (AMD EPYC).", "PBEsol+U search for the lowest filling of the orbitals (28 atoms, 8 k-points, spin-polarised, light settings): 46 s on 4 vCPUs (AMD EPYC).", "PBEsol+U relaxation (28 atoms, 32 k-points, spin-polarised, 6 steps): 21 s on 16 vCPUs (AMD EPYC).", "PBEsol+U single point with band energies, 2 runs (28 atoms, 150 k-points, spin-polarised): 32 s (bands at 5 k-points) and 61 s (bands at 77 k-points) on 16 vCPUs (AMD EPYC).", "PBEsol+U DFPT Γ-point phonons, permittivity and Born charges with their ground state (28 atoms, 60 k-points, further k-points of its own for the field's response, spin-polarised): 5.2 min on 16 vCPUs (AMD EPYC).", "Together these used 135 vCPU-hours."]}}